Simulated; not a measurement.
{"material": "amorphous As₁₉Te₅₉Se₂₂", "family": "selector and phase-change alloys", "design": {"base": "Te", "second": "Se", "second_percent": 22, "third": "As", "third_percent": 19, "fourth": null, "fourth_percent": 0}, "nominal_atomic_percent": {"As": 19.0, "Se": 22.0, "Te": 59.0}, "method": "One cell of this glass. A learned potential (a NEP) made a melt of about 100 atoms at 1400 K. The DFT code then cooled it on r²SCAN+rVV10's own forces, from 1200 to 300 K at 14 K/ps under 0.3 GPa, at Γ, with large-core PAW datasets, a cutoff of 300 eV, a smearing of 0.15 eV, steps of 10 fs and a loose convergence of the electrons. It then relaxed the atoms and the volume at 0 K, with its usual datasets. One cell's values scatter about the glass's. The load was chosen to bring six trial glasses near their measured densities when a learned potential cooled them. So fast a quench leaves more disorder than a real glass has, and the composition may really crystallise or unmix. The DFT code calculated the cells in r²SCAN+rVV10 at Γ, without spin. A cell counts as relaxed if no force is over 0.15 eV/Å. A learned potential proposes how the ions follow a strain or a field, and directions in which it slides are pinned. That can leave one cell's modulus a fifth too high. The moduli are Voigt's averages, an upper bound. Neighbours are counted within 0.4 Å of the sum of their covalent radii but not across four-membered rings, and their means are over the atoms. The mean bond length averages each kind of bond's median. The formation energy is from the elements' crystals, in the same build and at the same cutoff but on their own k-meshes, with no correction. The electrons' responses are plain r²SCAN's. ε∞ and the Born charges are by perturbation theory, on a shifted 2×2×2 mesh. The spectrum is the DFT code's, of independent electrons on a 2×2×2 mesh, with the empty bands raised by HSE06's shift. Tauc's line is fitted where α is 100,000 to 400,000 per cm. The index is at 1550 nm, from that spectrum alone. The index leaves out the defects' absorption, below the Tauc gap or under 0.25 eV in r²SCAN. From that cut up to the foot of the range of Tauc's fit, or to 0.2 eV above the cut if that is higher, ε₂ is capped by a curve of Tauc's form, (1 − cut/E)², which is scaled to meet the spectrum there, so that ε₂ falls to zero with no step. That shape is a choice. The cut, and the share of ε₂ that the cap keeps, are the whole glass's. A nearly gapless cell's index can be a fifth from the others'. In plain r²SCAN this cell's gap is 0.70 eV at Γ, but 0.57 eV on the spectrum's mesh, so a gap at Γ overstates its band gap.", "check_against_measurements": "None of these values has been checked against measurements.", "atoms_in_the_cell": {"As": 18, "Se": 21, "Te": 57}, "density_g_per_cm3": 5.26, "youngs_modulus_gpa": null, "mean_coordination": 2.292, "mean_bond_length_angstrom": 2.655, "formation_energy_ev_per_atom": 0.082, "static_dielectric_constant": 25.794, "refractive_index": 3.98, "tauc_gap_ev": 0.831, "bulk_modulus_gpa": null, "shear_modulus_gpa": null, "electronic_dielectric_constant": 14.57, "hse06_gap_between_levels_at_gamma_ev": 1.026, "failures": [], "structure_relaxed_by_dft": {"cubic_cell_side_angstrom": 14.806, "positions_angstrom": {"As": [[10.269, 1.583, 4.425], [7.811, 7.924, 0.762], [13.238, 13.343, 2.827], [8.331, 10.04, 12.35], [13.539, 7.291, 3.156], [9.792, 14.739, 13.05], [14.739, 8.245, 1.148], [5.755, 3.889, 12.767], [3.475, 11.989, 7.397], [7.089, 9.569, 2.537], [6.204, 6.038, 1.041], [3.823, 8.76, 1.088], [8.88, 2.262, 13.128], [2.808, 4.257, 11.326], [1.165, 6.176, 7.834], [3.642, 11.873, 14.091], [0.746, 6.018, 4.05], [2.432, 1.263, 9.839]], "Se": [[1.37, 10.828, 7.562], [0.744, 4.25, 10.153], [1.881, 8.514, 2.506], [13.654, 3.385, 2.011], [10.864, 8.422, 14.486], [14.668, 12.523, 6.771], [6.548, 1.622, 13.066], [7.457, 5.01, 14.034], [4.136, 11.184, 5.171], [0.692, 13.305, 12.193], [11.551, 4.279, 11.249], [8.147, 0.705, 5.226], [0.0, 1.022, 9.336], [2.748, 1.943, 12.112], [8.68, 14.522, 7.352], [9.109, 6.972, 11.88], [8.768, 13.205, 2.253], [10.774, 9.811, 9.8], [4.28, 11.087, 1.437], [3.813, 8.994, 8.707], [6.884, 4.048, 10.637]], "Te": [[8.635, 11.958, 6.612], [13.311, 9.187, 4.954], [6.911, 14.206, 0.716], [7.105, 6.595, 10.27], [13.215, 13.531, 13.534], [10.001, 4.732, 1.594], [10.129, 4.028, 5.445], [5.799, 14.603, 9.132], [11.773, 2.814, 9.115], [13.985, 7.71, 8.642], [11.795, 11.505, 11.768], [4.957, 10.509, 10.49], [4.904, 0.363, 6.441], [8.589, 8.996, 4.686], [8.59, 13.719, 10.963], [2.233, 7.411, 10.037], [7.648, 5.152, 3.085], [5.32, 4.263, 5.132], [7.65, 9.901, 9.807], [2.881, 3.461, 0.93], [12.819, 9.314, 13.182], [14.19, 4.714, 12.682], [12.033, 0.56, 11.752], [1.995, 13.789, 0.226], [2.283, 14.211, 6.534], [11.223, 12.43, 4.293], [14.169, 4.643, 5.858], [2.486, 13.936, 2.929], [0.531, 2.083, 0.68], [6.339, 8.854, 13.59], [9.728, 2.076, 0.851], [13.669, 13.561, 8.962], [2.292, 9.666, 13.342], [12.907, 5.294, 0.362], [4.024, 1.618, 3.15], [1.992, 5.488, 13.62], [12.142, 7.199, 6.576], [3.455, 13.663, 10.248], [14.074, 10.793, 0.808], [5.991, 12.887, 4.869], [9.321, 3.375, 7.972], [13.866, 0.489, 4.512], [5.048, 8.094, 3.395], [9.554, 11.229, 0.69], [2.037, 7.587, 5.734], [11.036, 10.049, 2.808], [11.221, 6.768, 10.471], [1.414, 2.707, 5.626], [6.878, 12.261, 12.604], [0.348, 11.612, 3.397], [0.948, 10.992, 11.248], [11.726, 0.4, 6.276], [11.163, 11.139, 7.623], [6.746, 1.749, 2.222], [6.632, 5.775, 7.092], [3.492, 3.595, 7.184], [6.271, 8.389, 6.358]]}}, "notes_on_the_results": {"why_null": "Values of youngs_modulus_gpa, bulk_modulus_gpa and shear_modulus_gpa that aren't known to be sound are left out."}, "run_times": ["melt and quench on a learned NEP in LAMMPS, and an anneal on PET-MAD-S 1.6, of which only 4 hot melts are used here, 6 runs (96 to 104 atoms): 662 to 1,360 s each on 4 vCPUs (AMD EPYC, Intel Xeon).", "r²SCAN+rVV10 dynamics in the DFT code, for one of a quench's four stages, 16 runs (96 to 104 atoms): 182 to 322 s each on one H100.", "r²SCAN+rVV10 relaxation, 4 runs (96 to 104 atoms): 161 to 450 s each on 8 vCPUs (AMD EPYC).", "r²SCAN optical spectrum and HSE06 levels in the DFT code, 4 runs (96 to 104 atoms): 148 to 240 s each on 16 vCPUs (AMD EPYC, Intel Xeon).", "r²SCAN+rVV10 elastic constants in the DFT code, with the ions' moves proposed by the learned potential PET-MAD-S 1.6, 4 runs (96 to 104 atoms): 292 to 433 s each on 16 vCPUs (AMD EPYC, Intel Xeon).", "r²SCAN response to a field in the DFT code, 4 runs (96 to 104 atoms): 22 to 42 s each on one H100.", "r²SCAN+rVV10 force constants in the DFT code, along moves proposed by the learned potential PET-MAD-S 1.6, 4 runs (96 to 104 atoms): 167 to 233 s each on 16 vCPUs (AMD EPYC, Intel Xeon)."]}